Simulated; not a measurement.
{"formula": "Sc2(TeO3)3", "space_group": "P2_1/c", "property": "orbital make-up of the electronic states", "method": {"name": "r²SCAN, with Löwdin's projections of the states", "program": "our DFT code", "known_error": "In our tests on 61 crystals, our DFT code and VASP agreed within 0.05 eV on a centre and 1 point on a share nine times in ten, but another choice of orbitals often changes a share by 10 to 60% of itself, and typically moves a centre by 0.1 eV, or by 0.3 for an early metal's d and 0.7 for a metal's p."}, "notes": ["Our DFT code projects the states on free atoms' orbitals, made orthogonal by Löwdin's method, and our own script averages over energy, so counts and shares are approximate.", "A shell's centre is the mean energy of the middle 80% of its filled states, over all its element's atoms, and its marks are the means around their 10% and 90% points. Its count includes its share of the bonds, so a formally empty shell has one too.", "What a shell has below the lowest energy that is counted, as in the 2s bands of N, O and F, is left out, so its count can be short.", "Energies are from the valence-band top, and states are counted down to −12 eV, or −17 for Te 5s. A shell may have gaps between its marks, so its centre is a mean and needn't be a level. Weight in a distant band can pull a mark far out, and the centre too.", "The shares of the highest filled and the lowest empty state are means over any states that are degenerate with them. Those within 0.3 eV can differ, since a flatter band nearby can outweigh that state.", "The rest of the states lies in shells that aren't named, such as most elements' outer s, or in no orbital, as between the atoms. Most metals' empty p shells aren't projected on, so their neighbours' counts and shares take in part of that weight.", "The d shell of Sc is wide enough to take in part of the neighbours' states, so its weight in the filled states can be too high.", "These states are calculated without spin–orbit coupling, which would split Te 5p.", "The remaining notes are on the crystal's structure and ground state.", "A real form can lie above another if it is made at high pressure or temperature. DFT can also misrank two forms, as r²SCAN puts rutile above anatase, and hcp Co above bcc.", "The gap in r²SCAN is typically 20 to 30% too narrow, by our tests."], "caution": "The crystal's structure or ground state is in some doubt; see the notes after the results.", "structure": {"cell": {"a": 5.26, "b": 24.391, "c": 7.402, "beta": 116.52}, "sites": [["Sc", "4e", 0.1213, 0.16, 0.129], ["Sc", "4e", 0.1653, 0.0291, 0.3644], ["Te", "4e", 0.2213, 0.6164, 0.0203], ["Te", "4e", 0.445, 0.5643, 0.6025], ["Te", "4e", 0.5088, 0.2235, 0.8394], ["O", "4e", 0.0405, 0.5468, 0.9462], ["O", "4e", 0.0578, 0.6191, 0.1988], ["O", "4e", 0.1424, 0.7257, 0.4305], ["O", "4e", 0.1858, 0.6159, 0.6119], ["O", "4e", 0.1892, 0.5166, 0.4082], ["O", "4e", 0.3054, 0.184, 0.9485], ["O", "4e", 0.4163, 0.0908, 0.2914], ["O", "4e", 0.4207, 0.2034, 0.3704], ["O", "4e", 0.4651, 0.5278, 0.8363]], "relaxed_in": "r²SCAN", "starting_structure": "a measured one from the Crystallography Open Database"}, "values": {"filled_shells": {"Sc 3d": {"electrons_per_atom": 1.1, "centre_eV": -3.01, "lower_mark_eV": -5.7, "upper_mark_eV": -1.1}, "Te 5s": {"electrons_per_atom": 1.3, "centre_eV": -7.81, "lower_mark_eV": -9.8, "upper_mark_eV": -0.7}, "Te 5p": {"electrons_per_atom": 1.9, "centre_eV": -4.06, "lower_mark_eV": -5.3, "upper_mark_eV": -1.2}, "O 2p": {"electrons_per_atom": 5.0, "centre_eV": -2.47, "lower_mark_eV": -5.4, "upper_mark_eV": -0.7}}, "shares_within_0.3_eV_of_the_valence_band_top_percent": {"O 2p": 73, "Te 5s": 12, "Te 5p": 10, "Sc 3d": 2, "the rest": 3}, "shares_within_0.3_eV_of_the_conduction_band_bottom_percent": {"Te 5p": 49, "Sc 3d": 21, "O 2p": 15, "Te 5s": 1, "the rest": 14}, "shares_of_the_highest_filled_state_percent": {"O 2p": 71, "Te 5s": 13, "Te 5p": 12, "Sc 3d": 1, "the rest": 3}, "shares_of_the_lowest_empty_state_percent": {"Te 5p": 50, "Sc 3d": 19, "O 2p": 17, "Te 5s": 1, "the rest": 13}}, "ground_state": {"method": "r²SCAN", "program": "our DFT code", "energy_above_hull_meV_per_atom": 7, "magnetic_order": "none"}, "notes_on_the_results": {"notes": ["The remaining notes are on the crystal's structure and ground state.", "The crystal lies 7 meV per atom above another structure of this formula, one built by analogy with a form of In₂Te₃O₉, in space group Pnma."]}, "run_times": {"this_property": ["Our DFT code, r²SCAN single point with density of states (56 atoms, 60 k-points, 297-point k-mesh for the density of states): 6.2 min on 16 vCPUs (AMD EPYC)."]}}